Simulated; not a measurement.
{"material": "Fm-3m Cu(110) on I4/mmm Pt₂Si(101)", "family": "joints between two conductors", "design": {"substrate": "Pt2Si", "film": "Cu", "fit": 1}, "method": "One abrupt interface between two stoichiometric slabs in vacuum, at 0 K, with the film strained to the substrate. Indices are on the axes of each space group's standard setting. Each crystal was relaxed beforehand in r²SCAN+rVV10 in VASP. The learned potential PET-MAD ranked its faces and endings, and with D3 chose the arrangement, and but for magnetic metals and some other magnets set the film's thinning and inner displacements and each slab's far face, which DFT holds as they are. r²SCAN+rVV10 in our DFT code (PAW, 480 eV, dipole correction) relaxed up to 6 Å on each side of the interface, and the same atoms of each slab alone, for up to three pairs of endings. The values are those of the pair with the highest work of separation less the cost of its two cuts, which is the potential's less what the bare slabs gain in DFT.", "check_against_measurements": {"summary": "The works were compared with published values for 30 pairs. The 6 pairs of solid elements, whose values rest on estimated surface energies, were 0.27 J/m² off (root mean square), but the 24 of a metal on a carbide, nitride or boride, mostly measured as liquid drops and then raised by 28% (the median by which the solid metals' calculated surface energies exceed their liquids' measured surface tensions), were 1.3 J/m² too high on average, and their differences hardly beat predicting none (1.15 against 1.26 J/m²). The work functions of 41 faces, nearly all of elements, were 0.31 eV off, and 0.11 eV too low on average. Works between other compounds, and the distance, are unchecked. About a fifth of the library was added after this comparison: most of its magnets, ordered alloys and semimetals, every crystal of over 24 atoms, and those with Pr, Nd or a noble gas.", "properties": {"work of separation": {"bar": "missed, with an error in a change of 1.18 J/m², against a bar of 0.45 and 1.44 for predicting no change", "least_change_taken_as_resolved": "1.45 J/m²"}, "contact potential": {"bar": "missed, with an error in a change of 0.41 eV, against a bar of 0.30 and 0.82 for predicting no change", "least_change_taken_as_resolved": "0.45 eV"}}}, "warnings": ["Nothing tests how far the two crystals would react in time, or whether this interface could be grown. Other faces, endings or oxygen contents can give very different values."], "substrate": {"formula": "Pt2Si", "space_group": "I4/mmm", "lattice_lengths_A": [3.938, 3.938, 5.954], "face": "(101)", "cells_in_the_ending": 1, "outer_planes_before_relaxing": "Pt, Si at 0.8 Å, Pt at 1.6 Å", "on_the_relaxed_bare_face": "each element's outermost atom lies at a depth of 0.0 Å for Pt and 0.5 Å for Si", "bare_work_function_eV": 5.04}, "film": {"formula": "Cu", "space_group": "Fm-3m", "lattice_lengths_A": [3.569, 3.569, 3.569], "face": "(110)", "cells_in_the_ending": 1, "outer_planes_before_relaxing": "Cu, Cu at 1.3 Å, Cu at 2.5 Å", "note": "The lattice lengths are the unstrained crystal's, and the bare levels the strained film's.", "bare_work_function_eV": 4.45}, "fit": "6 cells of Cu(110) on 4 of Pt₂Si(101), with [001] along [10-1], in 56.2 Å² and 108 atoms; the film is strained by +4.0% and +0.0% in the plane and −0.8% along its normal", "values": {"work_of_separation_J_per_m2": 3.38, "shortest_distance_across_A": 2.36, "contact_potential_eV": -0.59}, "standard_errors": {}, "definitions": {"work_of_separation_J_per_m2": "The energy to part the interface into two relaxed slabs, with the film still strained.", "shortest_distance_across_A": "The shortest distance between an atom of the substrate and one of the film.", "contact_potential_eV": "The film's work function less the substrate's, on the bare faces that join."}, "search": ["the learned potential PET-MAD, with D3's dispersion, relaxed 32 placings, and has a work of separation of 3.74 J/m² for this one", "Pt₂Si ends, before relaxing and in one cell of its face, in Pt, Si at 0.8 Å, Pt at 1.6 Å"], "other_endings": [], "bonding": "shortest distance across 2.36 Å (Cu–Si, the film's atom first); contacts within 1.17 times their covalent radii and 0.7 Å of both atoms' shortest: Cu–Si 8.9 per nm² at 2.36–2.61 Å, Cu–Pt 35.6 per nm² at 2.53–3.02 Å", "structure": {"cell_A": [[0.0, 7.139, 0.0], [-7.876, 0.0, 0.0], [0.0, 0.0, 38.4]], "symbols": "Pt Si Pt Pt Si Pt Pt Si Pt Pt Si Pt Pt Si Pt Pt Si Pt Pt Si Pt Pt Si Pt Pt Si Pt Pt Si Pt Pt Si Pt Pt Si Pt Pt Si Pt Pt Si Pt Pt Si Pt Pt Si Pt Cu Cu Cu Cu Cu Cu Cu Cu Cu Cu Cu Cu Cu Cu Cu Cu Cu Cu Cu Cu Cu Cu Cu Cu Cu Cu Cu Cu Cu Cu Cu Cu Cu Cu Cu Cu Cu Cu Cu Cu Cu Cu Cu Cu Cu Cu Cu Cu Cu Cu Cu Cu Cu Cu Cu Cu Cu Cu Cu Cu", "substrate_atoms": 48, "positions_from_the_learned_potential_A": [[-3.94, 5.16, 7.39], [-1.97, 3.95, 7.87], [-1.97, 6.36, 8.83], [-1.97, 3.99, 10.41], [-1.97, 6.34, 11.24], [-3.94, 5.12, 12.04], [-1.97, 6.21, 13.69], [-3.94, 4.98, 14.48], [-1.96, 3.76, 15.32], [-3.94, 4.93, 16.89], [-5.88, 3.76, 17.81], [-2.03, 6.14, 18.52], [-1.97, 1.59, 7.39], [-0.0, 0.38, 7.87], [-0.0, 2.79, 8.83], [-0.0, 0.42, 10.41], [-0.0, 2.77, 11.24], [-1.97, 1.55, 12.04], [-0.0, 2.64, 13.69], [-1.96, 1.42, 14.49], [-7.87, 0.19, 15.34], [-1.96, 1.39, 16.92], [-3.94, 0.21, 17.7], [-7.87, 2.61, 18.49], [-0.0, 5.16, 7.39], [-5.91, 3.95, 7.87], [-5.91, 6.36, 8.83], [-5.91, 3.99, 10.41], [-5.91, 6.34, 11.24], [-0.0, 5.12, 12.04], [-5.91, 6.21, 13.69], [-7.88, 5.0, 14.5], [-5.92, 3.76, 15.32], [-7.87, 4.98, 16.94], [-1.99, 3.76, 17.79], [-5.84, 6.15, 18.51], [-5.91, 1.59, 7.39], [-3.94, 0.38, 7.87], [-3.94, 2.79, 8.83], [-3.94, 0.42, 10.41], [-3.94, 2.77, 11.24], [-5.91, 1.55, 12.04], [-3.94, 2.64, 13.69], [-5.92, 1.42, 14.49], [-3.94, 0.21, 15.28], [-5.91, 1.39, 16.92], [-0.0, 0.18, 17.91], [-3.93, 2.55, 18.58], [-2.66, 6.15, 31.01], [-1.35, 4.37, 29.9], [-2.66, 6.15, 28.6], [-1.35, 4.37, 27.38], [-2.66, 6.15, 26.15], [-1.35, 4.37, 24.92], [-2.66, 6.15, 23.69], [-1.34, 4.34, 22.48], [-2.52, 6.14, 21.25], [-1.33, 4.24, 20.06], [-2.66, 2.58, 31.01], [-1.35, 0.8, 29.9], [-2.66, 2.58, 28.6], [-1.35, 0.8, 27.38], [-2.66, 2.58, 26.15], [-1.35, 0.79, 24.92], [-2.67, 2.59, 23.66], [-1.35, 0.82, 22.46], [-2.75, 2.58, 21.14], [-1.34, 0.93, 20.01], [-5.29, 6.15, 31.01], [-3.97, 4.37, 29.9], [-5.28, 6.15, 28.6], [-3.97, 4.37, 27.38], [-5.29, 6.15, 26.15], [-3.98, 4.36, 24.9], [-5.29, 6.15, 23.7], [-3.98, 4.4, 22.41], [-5.41, 6.15, 21.25], [-3.97, 4.69, 19.94], [-5.29, 2.58, 31.01], [-3.97, 0.8, 29.9], [-5.28, 2.58, 28.6], [-3.97, 0.8, 27.38], [-5.29, 2.58, 26.15], [-3.97, 0.81, 24.92], [-5.28, 2.59, 23.65], [-3.97, 0.77, 22.45], [-5.19, 2.57, 21.13], [-3.96, 0.49, 20.03], [-0.04, 6.15, 31.01], [-6.6, 4.37, 29.9], [-0.03, 6.15, 28.6], [-6.6, 4.37, 27.38], [-0.04, 6.15, 26.15], [-6.6, 4.37, 24.93], [-0.04, 6.16, 23.64], [-6.6, 4.35, 22.48], [-0.04, 6.16, 21.12], [-6.6, 4.27, 20.06], [-0.04, 2.58, 31.01], [-6.6, 0.8, 29.9], [-0.03, 2.58, 28.6], [-6.6, 0.8, 27.38], [-0.04, 2.58, 26.15], [-6.6, 0.79, 24.92], [-0.03, 2.58, 23.72], [-6.59, 0.82, 22.46], [-0.02, 2.57, 21.27], [-6.6, 0.9, 20.01]], "relaxed_positions_A": [[-3.94, 5.16, 7.39], [-1.97, 3.95, 7.87], [-1.97, 6.36, 8.83], [-1.97, 3.99, 10.41], [-1.97, 6.34, 11.24], [-3.94, 5.12, 12.04], [-1.97, 6.21, 13.69], [-3.94, 4.98, 14.49], [-1.96, 3.76, 15.32], [-3.94, 4.9, 16.92], [-5.87, 3.73, 17.8], [-2.03, 6.12, 18.51], [-1.97, 1.59, 7.39], [-0.0, 0.38, 7.87], [-0.0, 2.79, 8.83], [-0.0, 0.42, 10.41], [-0.0, 2.77, 11.24], [-1.97, 1.55, 12.04], [0.0, 2.64, 13.69], [-1.96, 1.42, 14.49], [-7.88, 0.2, 15.34], [-1.96, 1.36, 16.93], [-3.94, 0.18, 17.68], [-7.88, 2.59, 18.47], [-0.0, 5.16, 7.39], [-5.91, 3.95, 7.87], [-5.91, 6.36, 8.83], [-5.91, 3.99, 10.41], [-5.91, 6.34, 11.24], [0.0, 5.12, 12.04], [-5.91, 6.21, 13.69], [-7.88, 5.0, 14.5], [-5.92, 3.76, 15.32], [-7.88, 4.97, 16.94], [-2.0, 3.73, 17.78], [-5.85, 6.13, 18.5], [-5.91, 1.59, 7.39], [-3.94, 0.38, 7.87], [-3.94, 2.79, 8.83], [-3.94, 0.42, 10.41], [-3.94, 2.77, 11.24], [-5.91, 1.55, 12.04], [-3.94, 2.64, 13.69], [-5.91, 1.42, 14.5], [-3.94, 0.2, 15.29], [-5.91, 1.37, 16.93], [-0.0, 0.16, 17.89], [-3.93, 2.53, 18.59], [-2.66, 6.12, 31.08], [-1.34, 4.34, 29.97], [-2.65, 6.13, 28.67], [-1.35, 4.34, 27.45], [-2.66, 6.13, 26.22], [-1.35, 4.35, 24.96], [-2.66, 6.13, 23.74], [-1.34, 4.32, 22.49], [-2.51, 6.12, 21.27], [-1.33, 4.21, 20.06], [-2.66, 2.56, 31.08], [-1.34, 0.77, 29.97], [-2.65, 2.56, 28.67], [-1.35, 0.77, 27.45], [-2.66, 2.56, 26.22], [-1.35, 0.77, 24.96], [-2.66, 2.56, 23.7], [-1.34, 0.8, 22.48], [-2.75, 2.55, 21.15], [-1.33, 0.91, 20.01], [-5.28, 6.12, 31.08], [-3.97, 4.34, 29.97], [-5.28, 6.13, 28.67], [-3.97, 4.34, 27.45], [-5.28, 6.13, 26.22], [-3.97, 4.33, 24.94], [-5.28, 6.13, 23.74], [-3.97, 4.38, 22.43], [-5.42, 6.12, 21.27], [-3.97, 4.69, 19.93], [-5.28, 2.56, 31.08], [-3.97, 0.77, 29.97], [-5.28, 2.56, 28.67], [-3.97, 0.77, 27.45], [-5.28, 2.56, 26.22], [-3.97, 0.79, 24.95], [-5.28, 2.56, 23.69], [-3.97, 0.74, 22.47], [-5.19, 2.55, 21.14], [-3.97, 0.45, 20.03], [-0.03, 6.12, 31.08], [-6.59, 4.34, 29.97], [-0.03, 6.13, 28.67], [-6.6, 4.34, 27.45], [-0.03, 6.13, 26.22], [-6.6, 4.35, 24.96], [-0.03, 6.13, 23.69], [-6.6, 4.32, 22.5], [-0.04, 6.13, 21.14], [-6.61, 4.24, 20.06], [-0.03, 2.56, 31.08], [-6.59, 0.77, 29.97], [-0.03, 2.56, 28.67], [-6.6, 0.77, 27.45], [-0.03, 2.56, 26.22], [-6.59, 0.77, 24.96], [-0.03, 2.56, 23.77], [-6.6, 0.8, 22.48], [-0.02, 2.55, 21.29], [-6.61, 0.88, 20.02]], "largest_force_eV_per_A": 0.014}, "run_times": ["structure search with the learned potential PET-MAD and D3 (108 atoms): 149 s on 16 vCPUs (AMD EPYC).", "r²SCAN+rVV10 relaxation of a slab in our DFT code, 3 runs (48 to 108 atoms): 37 to 219 s each on 16 vCPUs (AMD EPYC, Intel Xeon).", "r²SCAN+rVV10 single point of a slab in our DFT code, 3 runs (48 to 108 atoms): 64 to 357 s each on 16 vCPUs (AMD EPYC, Intel Xeon)."]}